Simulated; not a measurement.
{"formula": "CuB2S4O16", "space_group": "P-1", "property": "Bader charges", "method": {"name": "r²SCAN, with Bader's analysis of the density", "program": "our DFT code", "known_error": "In our tests on over 100 crystals, our DFT code's and VASP's mean charges of an element differed by 0.01 e in the median, and by about 0.3 e at most, in perchlorates, where our DFT code's match a calculation with all the electrons."}, "notes": ["Sites are numbered by element in the order of the structure's list, and are given only where an element's atoms differ by 0.05 e or more.", "A Bader charge is not an oxidation state: in a salt it's usually smaller, and in an alloy it also counts how the atoms share the space.", "Our own script averages the atoms' charges, and gives any maximum of the density on a bond between two like atoms of a non-metal or metalloid to those atoms.", "The remaining notes are on the crystal's structure and ground state.", "r²SCAN can choose the wrong magnetic order, or give one to a crystal that really has none."], "caution": "The crystal's structure or ground state is in some doubt; see the notes after the results.", "structure": {"cell": {"a": 5.309, "b": 7.207, "c": 7.932, "alpha": 73.2, "beta": 70.86, "gamma": 85.66}, "sites": [["Cu", "1a", 0, 0, 0], ["B", "2i", 0.0985, 0.2752, 0.4644], ["S", "2i", 0.0918, 0.4208, 0.7501], ["S", "2i", 0.2815, 0.9918, 0.2945], ["O", "2i", 0.0909, 0.0721, 0.1967], ["O", "2i", 0.0818, 0.7349, 0.1046], ["O", "2i", 0.1076, 0.4229, 0.2923], ["O", "2i", 0.1795, 0.7942, 0.4336], ["O", "2i", 0.215, 0.3554, 0.5731], ["O", "2i", 0.282, 0.1203, 0.4174], ["O", "2i", 0.299, 0.4906, 0.7921], ["O", "2i", 0.4522, 0.033, 0.8125]], "relaxed_in": "r²SCAN", "starting_structure": "a measured one from the Crystallography Open Database"}, "values": {"mean_charges_e": {"Cu": 1.4, "B": 2.46, "S": 4.08, "O": -1.41}, "charges_of_unlike_sites_e": {"O1": -1.36, "O2": -1.35, "O3": -1.47, "O4": -1.48, "O5": -1.47, "O6": -1.46, "O7": -1.35, "O8": -1.38}, "mean_basin_volumes_Å3": {"Cu": 9.1, "B": 1.1, "S": 3.5, "O": 15.0}}, "ground_state": {"method": "r²SCAN", "program": "our DFT code", "energy_above_hull_meV_per_atom": 0, "magnetic_order": "ferromagnetic", "kind_of_order_is_decided_in_this_method": false}, "notes_on_the_results": {"notes": ["The basins leave out 3% of the cell, where the density is under 0.001 electrons per bohr³.", "The remaining notes are on the crystal's structure and ground state.", "The magnetic order is undecided, since the lowest states are too close to rank with confidence.", "Without a U, the gap in r²SCAN of a compound with moments on an open d shell can be several times too narrow."]}, "run_times": {"this_property": ["Our DFT code, r²SCAN single point with Bader charges (23 atoms, 168 k-points, spin-polarised): 32 s on 16 vCPUs (AMD EPYC)."]}}